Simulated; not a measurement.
{"formula": "Fe4Ir", "space_group": "I4/m", "property": "optical response and colour of a metal", "method": {"name": "r²SCAN", "program": "dft", "known_error": "In our tests on 21 metals, its reflectance near 633 nm missed the measured one by 4 percentage points in the median, but by 19 to 28 in copper, TiN and AuAl₂, and in an earlier test by 38 in VN."}, "notes": ["The spectrum is that of independent particles, without local fields or spin–orbit coupling. The free electrons' damping isn't calculated, but taken as 0.1 eV. The transitions between bands are smeared by 0.1 eV, and their lifetimes, which would smooth peaks and dips, are left out.", "A reflectance is a flat surface's at normal incidence, and the colour is that of its mirror reflection in daylight. They and ε are means over polarisations. The film is free-standing and has that mean ε, and the sunlight is AM1.5G. The sphere is far smaller than the wavelength, and a value for a range is a mean over photon energy. The dip is the lowest clear local minimum from 390 to 750 nm, and its place is only rough.", "These are the figures of the magnetic order that is given, and can change much with that order. The plasma energy and colour can be far off if the moments are false.", "The lowest plasmon is taken as the first energy at which ε₁ rises through zero with an ε₂ under 2, or under 5 if that zero is sharp. The strongest peak of energy loss can lie far higher. Over 8 eV ε₁ often grazes zero, so the plasmon can be many eV wide, and another zero could have counted. Its energy hasn't been tested against measurement.", "The remaining notes are on the crystal's structure and ground state.", "r²SCAN puts the magnetic metals Cr, Fe and Co too low in energy beside many of their compounds, so one that has been made can seem unstable, most of all where that element is among its competing phases.", "The magnetic orders were compared without spin–orbit coupling, which is strong on Ir, and can change which is lowest.", "r²SCAN can give a metal moments that are too large, or that the real one lacks, and can choose the wrong order."], "values": {"unscreened_plasma_energy_of_free_electrons_eV": 4.78, "polarisation_of_plasmon_and_onset": "none, as they are those of the mean ε", "lowest_plasmon_eV": 15.0, "interband_onset_eV": null, "reflectance_percent": {"450 nm": 51, "550 nm": 54, "633 nm": 57, "650 nm": 58}, "permittivity_at_633_nm": {"ε1": -2.1, "ε2": 22}, "dip_in_reflectance": {"wavelength_nm": 420, "reflectance_percent": 51}, "interband_ε2": {"0.5 eV": 59, "0.75 eV": 50, "1 eV": 39, "1.25 eV": 35, "1.5 eV": 30, "2 eV": 21, "3 eV": 17, "5 eV": 6.8}, "plasmonic_quality_−ε1/ε2_at_633_nm": 0.1, "colour_CIELAB": {"L*": 79, "a*": 1, "b*": 3, "C*": 3}, "sunlight_absorbed_by_an_opaque_piece_percent": 39, "daylight_through_a_10_nm_film_percent": 22, "width_of_hyperbolic_range_eV": 0.0, "absorption_of_a_small_sphere_in_water_um2_per_um3": {"400 to 700 nm": 13, "700 to 1350 nm": 4.4}, "mean_interband_ε2_from_800_to_2500_nm": 42}, "structure": {"cell": {"a": 6.541, "c": 2.91}, "sites": [["Fe", "8h", 0.1946, 0.3977, 0], ["Ir", "2a", 0, 0, 0]], "relaxed_in": "r²SCAN", "starting_structure": "a calculated one from the Alexandria database"}, "ground_state": {"method": "r²SCAN", "program": "dft", "energy_above_hull_meV_per_atom": 5, "magnetic_order": "ferromagnetic"}, "notes_on_the_results": {"notes": ["The free electrons' plasma energy is 4.78 eV (4.7 across c and 4.9 along c). The mean ε₁ first rises through zero at 2.70 eV, but with an ε₂ of 18 that is too damped to count as a plasmon. The lowest zero that is sharp, or has little loss, is the plasmon at 15.00 eV.", "The mean ε₂ of the transitions between bands is already over 1 at 0.3 eV, the lowest energy that is looked at, so no onset is given. A clear window, in which it stays under 1 just above the plasmon, is looked for only where the plasmon lies under 5 eV.", "The absorption of a small sphere of it in water has no strong, clear peak between 0.5 and 5 eV, but rises to 77 μm² per μm³ by 5 eV. The sphere's plasmon needs ε₁ near −3.5 and a small ε₂.", "From 1.05 eV to 1.57 eV, ε₁ is negative for one polarisation and positive for another, and that is the widest of several such stretches. But to count as hyperbolic it has to be larger in size than ε₂ in both, and no such range is 0.05 eV wide. Within that stretch it comes nearest at 1.40 eV, where ε is −8.9 + 32i across c and 3.9 + 35i along c."]}, "run_times": {"this_property": ["r²SCAN single point with independent-particle optics (5 atoms, 1,536 k-points, 46 empty bands, spin-polarised): 13 min on 4 vCPUs (AMD EPYC)."]}}